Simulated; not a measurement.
{"formula": "CuInSn2", "space_group": "R3m", "property": "Bader charges", "method": {"name": "r²SCAN, with Bader's analysis of the density", "program": "our DFT code", "known_error": "In our tests on over 100 crystals, our DFT code's and VASP's mean charges of an element differed by 0.01 e in the median, and by about 0.3 e at most, in perchlorates, where our DFT code's match a calculation with all the electrons."}, "notes": ["Sites are numbered by element in the order of the structure's list, and are given only where an element's atoms differ by 0.05 e or more.", "A Bader charge is not an oxidation state: in a salt it's usually smaller, and in an alloy it also counts how the atoms share the space.", "Our own script averages the atoms' charges, and gives any maximum of the density on a bond between two like atoms of a non-metal or metalloid to those atoms.", "Electrons between the atoms, as in an electride, count as an atom's unless the density has a maximum there.", "The values leave out spin–orbit coupling.", "The remaining notes are on the crystal's structure and ground state.", "r²SCAN puts grey tin, the reference for Sn, about 0.1 eV per atom too far below white tin, the metal (against the real difference in Mehl et al., arXiv:2010.07168). So a metal's formation energy can be about 0.1 eV too high for each Sn atom, as our fit to measured intermetallics also finds, with a wide scatter. That changes its energy above the hull only where elemental Sn is a competing phase."], "structure": {"cell": {"a": 4.219, "c": 18.932}, "sites": [["Cu", "3a", 0, 0, 0], ["In", "3a", 0, 0, 0.1581], ["Sn", "3a", 0, 0, 0.3856], ["Sn", "3a", 0, 0, 0.6029]], "relaxed_in": "r²SCAN", "starting_structure": "a calculated one from the Alexandria database"}, "values": {"mean_charges_e": {"Cu": -0.36, "In": 0.25, "Sn": 0.06}, "charges_of_unlike_sites_e": {"Sn1": 0.03, "Sn2": 0.09}, "mean_basin_volumes_Å3": {"Cu": 16.4, "In": 27.9, "Sn": 26.5}}, "ground_state": {"method": "r²SCAN", "program": "our DFT code", "energy_above_hull_meV_per_atom": 131, "magnetic_order": "none"}, "run_times": {"this_property": ["Our DFT code, r²SCAN single point with Bader charges (4 atoms, 2,560 k-points): 51 s on 4 vCPUs (Intel Xeon)."]}}